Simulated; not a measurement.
{"formula": "Sm", "space_group": "R-3m", "property": "sound speeds, the Debye temperature, and rough estimates of the thermal conductivity", "method": {"name": "Christoffel's equation for sound, starting from the crystal as relaxed in rVV10", "program": "VASP 6.6.1", "run_in": "rVV10", "by_quantity": ["Debye temperature, longitudinal speed of sound, transverse speed of sound: rVV10, from the elastic constants"], "in_general": "The elastic constants, from strained cells in the ground state's own method, give the speeds and the Debye temperature. Cahill's model gives the conductivity of a glass, and Slack's formula a rough one for the crystal, with no scattering calculated and the anharmonicity guessed from Poisson's ratio. In our test on 51 measured crystals, with r²SCAN's elastic constants, Slack's was typically off by a factor of 2.6, either way. The ground state's own program gives the stresses. Our own scripts fit the elastic constants to them, and apply the published formulas.", "caveats": ["Our PAW files hold the 4f electrons of Sm in the core, as those of a trivalent ion, so its 4f moments and levels are left out unless a method treats that shell by name."]}, "structure": {"cell": {"a": 3.659, "c": 26.423}, "sites": [["Sm", "3a", 0, 0, 0], ["Sm", "6c", 0, 0, 0.2224]], "relaxed_in": "rVV10", "starting_structure": "a measured one from the Crystallography Open Database"}, "values": {"longitudinal_sound_speed_of_a_polycrystal_in_km/s": 3.1, "shear_sound_speed_of_a_polycrystal_in_km/s": 1.78, "Debye_mean_of_the_sound_speeds_in_km/s": 1.97, "highest_sound_speed_in_any_direction_in_km/s": 3.3, "lowest_sound_speed_in_any_direction_in_km/s": 1.58, "acoustic_impedance_of_a_polycrystal_in_MRayl": 22.7, "Debye_temperature_from_the_elastic_constants_in_K": 181, "least_lattice_thermal_conductivity_at_300_K_by_Cahill's_model_in_W/(m_K)": 0.34, "lattice_thermal_conductivity_at_300_K_by_Slack's_formula_in_W/(m_K)": null}, "notes_on_the_results": {"notes": ["Sound, from the elastic constants by VASP's rVV10: in a polycrystal 3.10 km/s lengthwise and 1.78 in shear, from a bulk modulus of 39.5 GPa, a shear modulus of 23.2 GPa and a density of 7.34 g/cm³. Its acoustic impedance is 22.7 MRayl.", "The three waves' speeds in km/s are 3.16, 1.88 and 1.58 along a; 3.30, 1.66 and 1.66 along c. Over all directions they range from 1.58 to 3.30.", "Debye temperature: 181 K, from a mean speed of 1.97 km/s, which is over the single crystal's directions and weights the slowest waves most.", "Cahill's model gives 0.34 W/(m K) at 300 K for the conductivity that its lattice would have as a glass, which is roughly the least that it could have.", "In rVV10 it is a metal, whose electrons carry and scatter heat, so Slack's estimate is left out."]}, "run_times": {"this_calculation": ["The learned potential PET-OMat, finite-difference Hessian to precondition DFT's relaxation, 4 runs (3 atoms): 9 to 11 s each on 4 vCPUs (Intel Xeon), summing to 40 s.", "VASP, rVV10 relaxation in a fixed cell for the elastic constants, 4 runs (3 atoms, 20×20×20 k-mesh): from 18 min to 27 min (both of those: 3 steps) on 16 vCPUs, summing to 99 min.", "Together these used 26 vCPU-hours."]}}